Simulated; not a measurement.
{"formula": "Y2Mo2Si2C", "space_group": "C2/m", "property": "Bader charges", "method": {"name": "r²SCAN, with Bader's analysis of the density", "program": "our DFT code", "known_error": "In our tests on over 100 crystals, our DFT code's and VASP's mean charges of an element differed by 0.01 e in the median, and by about 0.3 e at most, in perchlorates, where our DFT code's match a calculation with all the electrons."}, "notes": ["A Bader charge is not an oxidation state: in a salt it's usually smaller, and in an alloy it also counts how the atoms share the space.", "Our own script averages the atoms' charges, and gives any maximum of the density on a bond between two like atoms of a non-metal or metalloid to those atoms.", "Electrons between the atoms, as in an electride, count as an atom's unless the density has a maximum there."], "structure": {"cell": {"a": 11.093, "b": 3.818, "c": 7.146, "beta": 125.68}, "sites": [["Y", "4i", 0.4252, 0, 0.7044], ["Mo", "4i", 0.206, 0, 0.0833], ["Si", "4i", 0.132, 0, 0.6653], ["C", "2a", 0, 0, 0]], "relaxed_in": "r²SCAN", "starting_structure": "a calculated one, made by putting other elements into a structure from the Materials Project or the Crystallography Open Database and relaxing it with the learned potential PET-OMat"}, "values": {"mean_charges_e": {"Y": 1.71, "Mo": 0.26, "Si": -1.1, "C": -1.75}, "mean_basin_volumes_Å3": {"Y": 15.1, "Mo": 17.6, "Si": 21.5, "C": 14.5}}, "ground_state": {"method": "r²SCAN", "program": "our DFT code", "energy_above_hull_meV_per_atom": 0, "magnetic_order": "none"}, "run_times": {"this_property": ["Our DFT code, r²SCAN single point with Bader charges (7 atoms, 756 k-points): 9 s on 16 vCPUs (AMD EPYC)."]}}